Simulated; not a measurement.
{"formula": "CaYGa3O7", "space_group": "Cmm2", "property": "Bader charges", "method": {"name": "r²SCAN, with Bader's analysis of the density", "program": "our DFT code", "known_error": "In our tests on over 100 crystals, our DFT code's and VASP's mean charges of an element differed by 0.01 e in the median, and by about 0.3 e at most, in perchlorates, where our DFT code's match a calculation with all the electrons."}, "notes": ["Sites are numbered by element in the order of the structure's list, and are given only where an element's atoms differ by 0.05 e or more.", "A Bader charge is not an oxidation state: in a salt it's usually smaller, and in an alloy it also counts how the atoms share the space.", "Our own script averages the atoms' charges, and gives any maximum of the density on a bond between two like atoms of a non-metal or metalloid to those atoms.", "The remaining notes are on the crystal's structure and ground state.", "The gap in r²SCAN is typically 20 to 30% too narrow, by our tests."], "values": {"mean_charges_e": {"Ca": 1.66, "Y": 2.31, "Ga": 1.88, "O": -1.37}, "charges_of_unlike_sites_e": {"Ga1": 1.92, "Ga2": 1.87, "Ga3": 1.86}, "mean_basin_volumes_Å3": {"Ca": 12.9, "Y": 13.2, "Ga": 8.8, "O": 15.2}}, "structure": {"cell": {"a": 11.045, "b": 11.114, "c": 5.171}, "sites": [["Ca", "4e", 0, 0.1597, 0], ["Y", "4d", 0.34, 0, 0.0342], ["Ga", "4c", 0.25, 0.25, 0.5185], ["Ga", "4d", 0.1468, 0, 0.4797], ["Ga", "4e", 0, 0.3559, 0.5549], ["O", "2a", 0, 0, 0.3177], ["O", "2b", 0, 0.5, 0.7343], ["O", "4d", 0.1522, 0, 0.8262], ["O", "4e", 0, 0.3708, 0.2077], ["O", "8f", 0.1248, 0.2853, 0.734], ["O", "8f", 0.2253, 0.1222, 0.3011]], "relaxed_in": "r²SCAN", "starting_structure": "a calculated one from the Materials Project"}, "ground_state": {"method": "r²SCAN", "program": "our DFT code", "energy_above_hull_meV_per_atom": 57, "magnetic_order": "none"}, "run_times": {"this_property": ["Our DFT code, r²SCAN single point with Bader charges (24 atoms, 128 k-points): 19 s on 16 vCPUs (AMD EPYC)."]}}